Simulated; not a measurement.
{"formula": "CaSn2O4", "space_group": "Imma", "property": "electronic permittivity and Born charges", "method": {"name": "HSE06 perturbation theory, with the ions held, on the structure from r²SCAN", "program": "dft", "known_error": "In our tests of HSE06 on 19 crystals without moments, the electronic permittivity was typically 2% from the measured one, and at worst 35% too low."}, "notes": ["The indices and the reflectance, at normal incidence, hold well below the gap and above the vibrations, and the polarisability is by Clausius and Mossotti's relation. A single permittivity is a mean over directions, and the single index and the reflectance follow from the mean electronic permittivity. The principal indices are listed lowest first, and the birefringence is their spread.", "Tensors have x along a and y in the plane of a and b, and a Born tensor is that of the atom at its site's listed position, with a row for each direction of the field. An element's sites are numbered in the structure's order.", "The structure's stability wasn't tested in HSE06.", "The values leave out spin–orbit coupling.", "The remaining notes are on the crystal's structure and ground state.", "The gap in r²SCAN is typically 20 to 30% too narrow, by our tests."], "caution": "The crystal's structure or ground state is in some doubt; see the notes after the results.", "values": {"electronic_permittivity": 4.46, "refractive_index": 2.11, "principal_refractive_indices": [2.074, 2.102, 2.158], "birefringence": 0.084, "reflectance_below_the_gap": 0.128, "electronic_polarisability_Å3_per_formula_unit": 13.8, "electronic_permittivity_tensor": [[4.66, 0, 0], [0, 4.3, 0], [0, 0, 4.42]], "born_charges_e": [{"site": "Ca", "mean": 2.5, "tensor": [[2.45, 0, 0], [0, 2.54, 0.24], [0, -0.06, 2.52]]}, {"site": "Sn1", "mean": 4.28, "tensor": [[4.47, 0, -0.82], [0, 3.76, 0], [0.01, 0, 4.61]]}, {"site": "Sn2", "mean": 2.58, "tensor": [[2.38, 0, 0], [0, 2.55, 0], [0, 0, 2.79]]}, {"site": "O1", "mean": -2.38, "tensor": [[-2.17, 0, 0], [0, -3.07, 0.29], [0, 0.25, -1.9]]}, {"site": "O2", "mean": -2.3, "tensor": [[-2.48, 0, 1.22], [0, -1.36, 0], [0.74, 0, -3.06]]}]}, "structure": {"cell": {"a": 6.241, "b": 7.549, "c": 9.138}, "sites": [["Ca", "4a", 0, 0, 0], ["Sn", "4c", 0.25, 0.25, 0.25], ["Sn", "4e", 0, 0.25, 0.6297], ["O", "8h", 0, 0.0687, 0.2475], ["O", "8i", 0.2452, 0.25, 0.0195]], "relaxed_in": "r²SCAN", "starting_structure": "a calculated one from the Alexandria database"}, "ground_state": {"method": "r²SCAN", "program": "dft", "energy_above_hull_meV_per_atom": 119, "magnetic_order": "none"}, "notes_on_the_results": {"notes": ["The remaining notes are on the crystal's structure and ground state.", "Learned potentials relaxed some other structures of this formula and put them higher, and DFT didn't calculate them, so one may still be lower."]}, "run_times": {"this_property": ["HSE06 single point (14 atoms, 3×3×3 k-mesh): 16 s on 16 vCPUs (AMD EPYC).", "HSE06 DFPT permittivity and Born charges with their ground state (14 atoms, 3×3×3 k-mesh, 6×6×6 k-mesh for the field's response in a reduced basis, 2×2×2 k-mesh for the exact exchange in that response): 18 min on 16 vCPUs (AMD EPYC).", "Together these used 5.0 vCPU-hours."]}}